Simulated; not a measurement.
{"formula": "NaCaCeCl6", "space_group": "P-31c", "property": "band gap", "method": {"name": "HSE06, without phonons or spin–orbit coupling", "program": "dft", "known_error": "We have no test on such magnets, and in our tests on 44 magnetic insulators of 3d metals HSE06 missed the measured gap by 0.7 eV on average."}, "notes": ["The remaining notes are on the crystal's structure and ground state.", "r²SCAN+U can choose the wrong magnetic order, or give one to a crystal that really has none."], "caution": "The crystal's structure or ground state is in some doubt; see the notes after the results.", "values": {"band_gap_eV": 4.85, "gap_type": "direct", "valence_top_at": "M", "conduction_bottom_at": "M", "least_direct_gap_eV": 4.85, "sizes_of_the_largest_moments_within_atomic_spheres_μB": {"Ce": 0.98}}, "structure": {"cell": {"a": 7.085, "c": 12.114}, "sites": [["Na", "2b", 0, 0, 0], ["Ca", "2c", "1/3", "2/3", 0.25], ["Ce", "2d", "2/3", "1/3", 0.25], ["Cl", "12i", 0.0039, 0.3469, 0.1273]], "relaxed_in": "r²SCAN+U (U = 1 eV on Ce)", "starting_structure": "a calculated one from the Alexandria database"}, "ground_state": {"method": "r²SCAN+U", "program": "dft", "energy_above_hull_meV_per_atom": 38, "band_gap_eV": 2.16, "magnetic_order": "ferromagnetic", "kind_of_order_is_decided_in_this_method": false}, "notes_on_the_results": {"notes": ["Both edges belong to the majority spin.", "The remaining notes are on the crystal's structure and ground state.", "The magnetic order is undecided, since the lowest states are too close to rank with confidence. The spins lie 7.1 Å or more apart and hardly couple, so they would be paramagnetic at all but the lowest temperatures."]}, "run_times": {"this_property": ["HSE06 single point with band energies (18 atoms, 18 k-points, bands at 2 k-points, spin-polarised): 4.0 min on 16 vCPUs (Intel Xeon)."]}}